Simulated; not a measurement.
{"formula": "Mg7Si8O22(O2)", "space_group": "C2/m", "property": "elastic stiffness", "method": {"name": "r²SCAN, from the stresses under strains of about 1% with the atoms relaxed, at 0 K", "program": "dft", "known_error": "In our tests of r²SCAN on semiconductors and insulators without moments, the bulk modulus was typically 6% from the measured one (167 crystals), and the shear modulus 4%, mostly too high (57)."}, "notes": ["The constants are the independent ones, in Voigt's notation, with x along a and y in the plane of a and b.", "The first three moduli are a polycrystal's, as Hill's means of Reuss's and Voigt's bounds, and they give the sound speeds and the Debye temperature. The hydrostatic bulk modulus is a single crystal's, in the limit of zero pressure. The minimum conductivity is Cahill's estimate of what vibrations alone would carry in the same solid fully disordered, at high temperature, and isn't the crystal's.", "An elastically stable crystal can still have unstable vibrations.", "The remaining notes are on the crystal's structure and ground state.", "The gap in r²SCAN is typically 20 to 30% too narrow, by our tests."], "structure": {"cell": {"a": 9.611, "b": 18.12, "c": 5.268, "beta": 100.28}, "sites": [["Mg", "2a", 0, 0, 0], ["Mg", "4g", 0, 0.1799, 0], ["Mg", "4h", 0, 0.0999, 0.5], ["Mg", "4h", 0, 0.2638, 0.5], ["Si", "8j", 0.2062, 0.3288, 0.2451], ["Si", "8j", 0.2179, 0.4155, 0.7543], ["O", "4i", 0.0673, 0, 0.6089], ["O", "4i", 0.3351, 0, 0.2918], ["O", "8j", 0.1119, 0.0896, 0.1893], ["O", "8j", 0.1178, 0.254, 0.2207], ["O", "8j", 0.1221, 0.1786, 0.7038], ["O", "8j", 0.1526, 0.3654, 0.5018], ["O", "8j", 0.157, 0.3822, -0.0025]], "relaxed_in": "r²SCAN", "starting_structure": "a calculated one from the Alexandria database"}, "values": {"bulk_modulus_GPa": 92.6, "shear_modulus_GPa": 49.0, "young_modulus_GPa": 125, "poisson_ratio": 0.28, "elastically_stable": true, "elastic_constants_GPa": {"C11": 147, "C12": 50.6, "C13": 38.1, "C22": 196, "C23": 69.7, "C33": 203, "C44": 75.3, "C55": 27.3, "C66": 43.3, "C15": -19.4, "C25": 11.0, "C35": -8.0, "C46": -9.4}, "density_g_per_cm3": 2.86, "hydrostatic_bulk_modulus_GPa": 89.2, "bulk_modulus_bounds_GPa": [89.2, 96.0], "shear_modulus_bounds_GPa": [42.9, 55.1], "universal_anisotropy_index": 1.5, "bulk_over_shear_modulus": 1.89, "young_moduli_along_x_y_z_GPa": [115, 149, 173], "linear_compressibilities_along_x_y_z_per_TPa": [5.73, 2.23, 3.24], "longitudinal_sound_speed_km_per_s": 7.43, "transverse_sound_speed_km_per_s": 4.14, "mean_sound_speed_km_per_s": 4.61, "debye_temperature_K": 606, "minimum_lattice_thermal_conductivity_W_per_m_K": 1.7}, "ground_state": {"method": "r²SCAN", "program": "dft", "energy_above_hull_meV_per_atom": 50, "magnetic_order": "none"}, "run_times": {"this_property": ["r²SCAN relaxation in a fixed cell for the elastic constants, 7 runs (39 atoms, 45 k-points, 6 steps): 18 to 53 s each on 16 vCPUs, summing to 3.8 min.", "r²SCAN relaxation in a fixed cell for the elastic constants (39 atoms, 45 k-points, 6 steps): 94 s on 4 vCPUs (Intel Xeon Platinum 8488C).", "r²SCAN relaxation in a fixed cell for the elastic constants (39 atoms, 45 k-points, 2 steps): 3 s on one H100 GPU.", "Together these used 68 vCPU-minutes and 3 s of an H100."]}}